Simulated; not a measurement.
{"formula": "Sc3NiAu2Zn3", "space_group": "P-62m", "property": "relaxed structure and formation energy", "method": {"name": "r²SCAN", "program": "our DFT code", "known_error": "On alloys and other crystals with few anions or none in our tests, it missed measured formation enthalpies by 0.05 eV per atom and volumes by 1.5% on average. Its competing phases and elements may have used any of our builds. Put on one zero, their energies agreed within 0.13 meV per atom in nine of ten, but about one magnetic run in fifty ended in another state."}, "notes": ["A learned potential took the relaxation's first steps, and DFT finished it. No distortion of lower symmetry was looked for, except any that an order of spins or orbitals brings, so the crystal may be unstable against one.", "The values with spin–orbit coupling rest on a further run, with no atom moved. All the others leave it out. In our tests on six compounds, our DFT code and VASP differed by 0.01 eV per atom on average in the coupling's effect on the formation energy.", "The hull is built from a list of measured and predicted phases of these elements, in the same method. Most of those were relaxed by a learned potential and then loosely by DFT, which in a few left the potential's cell as it was.", "In our tests the cohesive energies of 22 transition metals missed by 0.4 eV per atom on average, and a compound carries its elements' errors in proportion.", "The states at the Fermi level are averaged over about 0.1 eV.", "The formation energy is relative to hcp Sc (ferromagnetic in r²SCAN, unlike the real metal; the moments lower that metal by about 40 meV per Sc atom), ferromagnetic fcc Ni, fcc Au and hcp Zn.", "Our list of phases has no other structure of this formula, so none was compared."], "structure": {"cell": {"a": 6.934, "c": 3.724}, "sites": [["Sc", "3f", 0.3928, 0, 0], ["Ni", "1a", 0, 0, 0], ["Au", "2d", "1/3", "2/3", 0.5], ["Zn", "3g", 0.7646, 0, 0.5]], "relaxed_in": "r²SCAN", "before_relaxation": {"source": "a calculated one from the Open Quantum Materials Database", "space_group": "P-62m", "cell": {"a": 7.161, "c": 3.577}, "sites": [["Sc", "3f", 0.3844, 0, 0], ["Ni", "1a", 0, 0, 0], ["Au", "2d", "1/3", "2/3", 0.5], ["Zn", "3g", 0.752, 0, 0.5]]}}, "values": {"formation_energy_eV_per_atom": -0.601, "energy_above_hull_meV_per_atom": 5, "cohesive_energy_eV_per_atom": 3.71, "band_gap_eV": 0.0, "states_at_fermi_level_per_eV_per_atom": 0.69, "unenhanced_sommerfeld_coefficient_mJ_per_K2_per_mol_of_atoms": 1.62, "density_g_per_cm3": 8.39, "volume_Å3_per_atom": 17.23, "magnetic_order": "none", "formation_energy_with_spin_orbit_eV_per_atom": -0.626, "band_gap_with_spin_orbit_eV": 0.0, "states_at_fermi_level_with_spin_orbit_per_eV_per_atom": 0.71, "dimensions_of_bonding": 3, "is_polar": false, "nearest_neighbours_Å": {"Ni–Zn": 2.48, "Au–Zn": 2.72, "Sc–Ni": 2.72}, "neighbours": {"Sc": "1 Ni at 2.72 Å, 4 Au at 2.83 Å, 6 Zn (4 at 3.02 and 2 at 3.18 Å) and 6 Sc (4 at 3.70 and 2 at 3.72 Å)", "Ni": "6 Zn at 2.48 Å and 3 Sc at 2.72 Å", "Au": "3 Zn at 2.72 Å and 6 Sc at 2.83 Å", "Zn": "2 Ni at 2.48 Å, 2 Au at 2.72 Å, 2 Zn at 2.83 Å and 6 Sc (4 at 3.02 and 2 at 3.18 Å)"}, "shortest_distances_of_other_pairs_Å": {"Ni–Ni": 3.72, "Au–Au": 3.72}, "lowest_mixture_of_other_formulas": [{"formula": "ScAuZn", "space_group": "P-62m", "share_of_atoms": 0.667, "formation_energy_eV_per_atom": -0.669, "structure_is_from": "OQMD"}, {"formula": "ScNiZn", "space_group": "Cmcm", "share_of_atoms": 0.333, "formation_energy_eV_per_atom": -0.48, "structure_is_by_analogy": true}], "energy_above_that_mixture_meV_per_atom": 5}, "notes_on_the_results": {"notes": ["No lower state came from starting with parallel spins."]}, "run_times": {"relaxation_and_ground_state": ["The learned potential PET-OMat, first guess at the structure, which DFT may not use (9 atoms): 8 s on 4 vCPUs (AMD EPYC).", "Our DFT code, r²SCAN single point, 5 runs (9 atoms): from 9 s (250 k-points, light settings) to 32 s (112 k-points, spin-polarised) on 4 vCPUs (Intel Xeon), summing to 1.9 min.", "Our DFT code, r²SCAN relaxation (9 atoms, 297 k-points, 6 steps): 38 s on 4 vCPUs (Intel Xeon).", "Our DFT code, r²SCAN relaxation (9 atoms, 686 k-points, 7 steps): 28 s on 16 vCPUs (Intel Xeon).", "Our DFT code, r²SCAN single point with band energies (9 atoms, 396 k-points, bands at 148 k-points): 17 s on 16 vCPUs (Intel Xeon).", "Our DFT code, r²SCAN single point with density of states (9 atoms, 200 k-points, 1,600-point k-mesh for the density of states): 34 s on 4 vCPUs (Intel Xeon).", "Our DFT code, r²SCAN+SOC single point with density of states (9 atoms, 200 k-points, 1,600-point k-mesh for the density of states): 33 s on 16 vCPUs (Intel Xeon).", "Together these used 34 vCPU-minutes."]}}